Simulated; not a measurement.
{"film": "W", "face": "W(110)", "precursor": "WBr5", "co_reactants": ["O2", "NH3"], "about": "A calculated cycle of thermal atomic layer deposition (ALD), in growth on one face of the film itself, so it says nothing of nucleation on another material. Its values are calculated, and use a measurement only where they say so. The precursor and the process may never have been tried, and volatility wasn't calculated. * marks an adsorbed species, (g) a gas and (s) a solid. Formulas show which atoms are joined, and no multiple bonds.", "caveat": "In rev-vdW-DF2's tests of this slab with Cl, CO and an adatom, a finer k-mesh than the energies' moved an energy of adsorption by up to 0.04 eV (2.1%), a wider cell (where the site was the same) by 0.010 eV (0.5%), and more held layers by 0.02 eV (0.8%), where the percentages are of those energies' mean size.", "series": ["Thermal ALD on W(110) with O2 and then NH3, in which the metal's precursor changes", "Thermal ALD on W(110) from WBr5, in which the co-reactant changes", "Thermal ALD from WBr5 and O2 and then NH3, in which the film or its face changes"], "conditions": "WBr5 at 10 Pa for 2 s, then O2 at 100 Pa for 10 s, then NH3 at 100 Pa for 10 s, each followed by 5 s in vacuum.", "method": {"slab": "The slab was cut from the crystal at rev-vdW-DF2's lattice (a = 3.172 Å), and is 6.7 Å thick, with its lowest 50% of atoms held.", "dft": "Plane-wave PAW DFT in our DFT code. Each adsorbed fragment and each step was calculated alone on a slab about 11 to 14 Å wide. Learned potentials proposed poses and paths, and rev-vdW-DF2 gave the structures and the adsorbates' harmonic vibrations. r²SCAN+rVV10, optB88-vdW and RPBE are single points on those. optB88-vdW is close kin to rev-vdW-DF2, so their agreement shows little. RPBE has no dispersion, and can leave a molecule unbound on those structures, which acts as a false barrier to its landing, so its kinetics means little for bulky precursors.", "network": "The steps were listed by rule: the loss of each ligand, the scissions of small fragments, chosen transfers of H and of ligands, and the ways to volatile products. A step outside that list may be faster. A metal complex or silane that any of our cycles doses is taken only in the pose in which it lands, even where a step makes it on the face. Some have a form that is lower by 0.2 to about 2 eV, so such a step can be far too slow.", "rates": "Harmonic transition-state theory, on the adsorbates' own modes less a saddle's lowest, with those under 50 cm⁻¹ raised to that, and ideal gases with their full entropy. There's no tunnelling, and equivalent paths count once. Diffusion and a molecule's landing in its adsorbed state are assumed to have no barrier. An atom joins or leaves a solid, with no barrier, as a bare adatom. On a flat face a lone one usually lies well above the solid, so the last ligand may leave more easily at a real step or island. A metal atom can also do so with one of the face's O, as at a kink, and in a further run with one halogen. Either can give etching, which may or may not be real. Where DFT's layers of a compound film's own elements, or of Al or Zn, gather into islands, atoms also pass straight between those and the solids, which can speed etching as well as growth, though a step's values are a lone adatom's. Other atoms first have to leave theirs.", "simulation": "Our own mean-field rate equations, with 15 sites a nm² and nothing fitted to measurements, ran from the clean face for up to 100 cycles. Residues can go on building up for thousands, so even a growth that isn't marked as still changing may later fall, or stop. By-products never return, one with a metal, Si or B but no C or H leaves no faster than its vapour pressure in that functional allows (where it isn't also a reactant, and the calculated solids and 100 Pa of O2 can make it up; RPBE's is often many powers of ten above the others', and can give false etching), and the face keeps its structure. In a cycle, residues stay on top and block the face, and a solid that their chemical potentials favour is only noted. The precursor was also run by itself, on the steps that all its cycles on this face share, and once more with its metal's carbides, nitrides, oxides and phosphides free to grow and one atomic layer of the film within reach. Any carbon of its own can also become graphite, with no barrier, in a third such run, and in no other. In those three its own O, and its N except on a nitride, are crowded as its other fragments are. No other solid has a surface of its own, so the model can miss the growth of an oxide that ends a real window. The cycles ended sooner only where they repeated exactly, or were very slow to integrate. Any others are marked as still changing if their deposit varied by over 5% plus 0.005 atoms a nm² in the last 30, unless they swing. A swing's mean can depend on the time steps. Bare foreign adatoms that are under 1e-20 a site name no solid, unless the face also holds islands of them, or bare carbon chains. A gas whose solids weren't calculated is assumed to have another halide's vapour pressure: WBr3 takes WCl3's, WBr4 takes WCl4's, WOBr4 takes WOCl4's, WOBr3 takes WOCl3's, WOBr2 takes WOCl2's, WO2Br2 takes WO2Cl2's, WOBr takes WOCl's and WO2Br takes WO2Cl's. In rev-vdW-DF2 at 300 °C, 37 pairs of one metal's like chlorides, bromides and iodides, of which at least one was under 100 Pa, differed by a mean 0.8 powers of ten (6% of the free energy of vaporisation), and Mo's and Rh's fluorides by up to 4.", "crowding": "A fragment's binding weakens as in DFT's layers of it, or of one with the same two or more atoms other than H, and steeply beyond the densest, which a small cell can make too sharp for a large ligand. Any other, and NH3, is raised by the layer's spreading pressure times its van der Waals footprint, and if it's volatile by at most its binding. Any attraction in DFT's layers is left out, unless single atoms gather into islands. A gas with a calculated vapour pressure counts as volatile above 1e-4 Pa, a sharp switch that can itself start or stop the growth. Only this cycle's own layers lend their curves, so another cycle on this face may crowd the same fragment differently. A molecule that may lie on top of the layer takes almost no room, so one that evaporates slowly can pile up past a layer. A metal complex's saddle is raised as its reactants are, and any other by the mean of its two sides. There are no hydrogen bonds between unlike species, so NH3 and H2O are hindered too much. In 5678 of our rev-vdW-DF2 calculations of a fragment or a saddle in a layer of another, made after this rule was chosen, the mean rise was 0.52 eV, and 0.80 eV by this rule, whose mean error was 0.50 eV (77% of the rises' mean size). 40% of those layers were of O, CO, Cl or F, and 75% on pure metals. A full layer can jam, since a step's products need their whole size in it, which can give a false lack of growth. Growth can be very sensitive to those sizes: making one residue 7% smaller cut one cycle's a hundredfold, and giving fragments that differ only in H their own sizes, in place of one, moved some onsets by over 200 K, in several functionals alike. The model also assumes that H crowds only H, that bare metal atoms crowd only each other, that a co-reactant's own O, N, halogen, Si, B, Al or Zn species crowd only each other (but for O beside a halide or oxide precursor), and that all the rest crowd each other. In DFT's layers those groups do crowd each other. The assumption stands in for a real layer's defects and for reactions on top of it, so the groups' amounts can add up to more than a real face holds. One further run has a single group."}, "checks_against_measurements": ["This model missed our pass mark against published processes (70% of each outcome right, and temperatures within 50 K, better than guessing their median and 75% in order). So did an earlier version, whose cases guided its changes. It ran at its own doses, on flat faces, and is fitted to no case, but wasn't built blind to any. Growth counted, self-limited or not, at any temperature that the paper tried, unless one foreign solid stayed favoured. The figures are rev-vdW-DF2's. Its new cases are too few for a pass. Of 6 processes that grew the metal, it grew it in 3, but all of those are just old cases with one more dose. In 6 that grew an oxide or a nitride, it grew no metal, but nothing else either. For 7 precursors, its temperatures of decomposition were a mean 219 K from the published ones (42% of the absolute temperature; +162 K with its sign), or 120 K (23%; +40 K) if their carbon can become graphite, against 85 K for guessing their median. Many of the published ones are only upper bounds, and one is disputed. On the old cases, which are no test of the changes, it grew the metal in 19 of the 24 that did (RPBE in 4, and rev-vdW-DF2 in 2 if every adsorbate crowds every other), and wrongly in 3 of the 11 that didn't. It was off by 78 K (16%; +58 K) in 18 lowest reported temperatures of growth, against 47 K for guessing, and by 267 K (50%; +255 K) in 8 of decomposition, or 126 K (24%; +37 K) with graphite, against 86 K. Temperatures outside 50 to 650 °C count as those ends, and without graphite 9 of the 15 precursors didn't decompose below 650 °C. Most of the processes that grew the metal burn the ligands of Ru, Rh or Ir, and none confirms the model's growth from a chloride, or of a silicide or an aluminide.", "The model also missed our pass mark on published processes for Co, Cu, Ni, Pt, W and four nitrides, with no silicide or aluminide among them. They were listed beforehand, but the model was then changed after runs on closely related cycles, and a few weren't calculated. In rev-vdW-DF2 it grew the metal in 13 of 15 that did (7 if every adsorbate crowds every other, and 4 in RPBE), though two of those were only a Cu precursor's own decomposition. The count stayed at 13 until more of nitrogen's steps were added, which made it 14, but that came after these results had been seen, so the gain is no test. It grew the metal in just 2 of 12 more that had been set aside as poorer tests. It grew a conducting nitride in 2 of 10 that did, and only from 450 °C. Of 28 that gave an oxide, another nitride or nothing, it wrongly grew the conductor in 11 (4 with that crowding), and nothing in 14. With O₂ or O₃ as the only co-reactant, all 12 processes of Co, Cu, Ni and W really gave oxides, but it gave the metal in 7. It was off by a mean 122 K (23% of the absolute temperature; +89 K with its sign) in 11 lowest reported temperatures of growth, most of all on the nitrides, against 79 K for guessing their median. In 11 temperatures of decomposition, many only bounds and none on Cu or Ni, it was off by 264 K (51%; +264 K), or 135 K (26%; +84 K) with graphite, against 66 K. Those figures count as 650 °C the 2 that didn't grow below that, and the 7 that didn't decompose (1 with graphite).", "Against the tabulated enthalpies of 26 whole reactions of 12 precursors (halides, carbonyls and RuO₄), for each molecule of precursor, the mean absolute error was 1.57 eV (47% of the mean size) in rev-vdW-DF2, 1.59 (47%) in r²SCAN+rVV10, 1.94 (57%) in optB88-vdW and 1.76 (52%) in RPBE. Every one was too far uphill in every method, so the methods' spread doesn't show this error. VASP repeated three of them in all but RPBE, and was a further 0.05 to 0.36 eV uphill (2% to 13% of the error). In rev-vdW-DF2, 93 differences between them of over 0.3 eV (5.1 on average) were 15% off, and 95% had the right sign. So rev-vdW-DF2 missed our pass mark (0.5 eV and 15%). For 3 that burn two precursors' ligands, the mean absolute error was 5.53 eV (8.9% of the mean size) in rev-vdW-DF2, 4.46 (7.1%) in r²SCAN+rVV10, 5.67 (9.1%) in optB88-vdW and 4.88 (7.8%) in RPBE. So rev-vdW-DF2 missed our pass mark (the same).", "Against 15 barriers of small molecules on Ru, Rh, Ir and NiAl, derived from measurements (three are those of functionals that match molecular beams, one of them RPBE), the mean absolute error was 0.41 eV (46% of the mean size) in rev-vdW-DF2, 0.50 (55%) in r²SCAN+rVV10, 0.35 (39%) in optB88-vdW and 0.16 (18%) in RPBE. On average rev-vdW-DF2 put the 7 from the gas 0.56 eV (77%) too low, the 5 splittings on the surface 0.29 eV (31%) too low and the 3 recombinations 0.28 eV (22%) too high. In rev-vdW-DF2, 29 differences between them of over 0.2 eV (0.87 on average) were 58% off, and 86% had the right sign. So rev-vdW-DF2 missed our pass mark (0.2 eV and 25%, with differences under 50% off and 85% right in sign). RPBE met it. Trends between faces are barely tested. No measured case had a halogen, a precursor or a large ligand, or was on Mo or a silicide.", "Against 9 binding energies of H, O and small molecules on Ru, Rh and Ir, derived from measurements, the mean absolute error was 0.33 eV (29% of the mean size) in rev-vdW-DF2, 0.49 (43%) in r²SCAN+rVV10, 0.33 (29%) in optB88-vdW and 0.29 (25%) in RPBE. In rev-vdW-DF2, all of them were too strong. RPBE's error is mostly that of NH₃ and two alkanes, which it binds too weakly or not at all. In rev-vdW-DF2, 7 differences between them of over 0.2 eV (0.61 on average) were 25% off, and 100% had the right sign. So rev-vdW-DF2 missed our pass mark (0.2 eV and 25%, with differences under 50% off and 85% right in sign). Trends between faces are barely tested. No measured case had a halogen, a precursor or a large ligand, or was on Mo or a compound."], "this_network": {"fragments": 35, "steps": {"with a saddle": 46, "with no saddle on their lowest proposed path": 4, "with an estimated top": 2, "dropped, since a fragment of theirs falls apart by itself": 3}, "layers": 9}, "how_steps_are_given": "Each functional's list is the reaction energy and the barrier (electronic, in eV), and log10 of the rate constant per second at 200, 300 and 400 °C. All are for the bare face, and count from reactants that lie apart, so crowding changes them. A rate is the constant times each reactant's coverage, and a landing's is for one site at its dose's pressure. The bonds and the prefactor are rev-vdW-DF2's, and the prefactor goes with the electronic barrier at 300 °C. The lists of fastest steps rank only scissions, chosen transfers and desorption, and not additions or most other reverse steps, which may be faster.", "cycle": {"simulation": "rev-vdW-DF2's at 400 °C", "outcome": "no growth of W, with solid W17O47 favoured", "route": "A closed route for one unit of film, which doesn't run at any useful rate. It's pieced together from the commonest steps in any of that simulation's cycles, with a preference for taking up a co-reactant and for ordinary by-products. On balance this route takes up no O2.", "net": {"reaction": "WBr5(g) + 5/3 NH3(g) → W(s) + 5/6 N2(g) + 5 HBr(g)", "electronic energy, and free energy at 200, 300 and 400 °C with each gas at 1 bar, in eV": {"rev-vdW-DF2": [2.32, -0.22, -0.62, -1.03], "r²SCAN+rVV10": [2.65, 0.12, -0.29, -0.7], "optB88-vdW": [2.59, 0.05, -0.35, -0.76], "RPBE": [2.1, -0.44, -0.84, -1.25]}, "agreement": "The functionals agree on the sign at 300 °C, where they differ by up to 0.55 eV, or 105% of its mean size.", "by_other_methods": {"about": "Enthalpy at 298 K, partly from measurement. The gases and the solid's free atoms are in each method, in Gaussians, with rev-vdW-DF2's vibrations. The atoms condense by their elements' measured enthalpies of sublimation (CRC Handbook, 2000), and a compound forms from its elements in rev-vdW-DF2. It has no spin–orbit coupling, whose lowering of a heavy atom would put deposition further downhill. No rate or simulation uses it. Against the tabulated enthalpies of 12 reductions of gaseous halides and oxides by H₂, the mean absolute error was 0.46 eV (20% of the mean size) in ωB97M-V, 0.55 (23%) in ωB97M(2) and 0.35 (15%) in CCSD(T). So ωB97M-V missed our pass mark (0.5 eV and 15%). On the 26 reactions by which the slabs' methods were checked, the mean absolute error was 0.72 eV (21% of the mean size) in ωB97M-V, 0.85 (25%) in ωB97M(2) and 0.32 (9.4%) in CCSD(T). On the 3 that burn ligands, the mean absolute error was 1.68 eV (2.7% of the mean size) in ωB97M-V, 1.68 (2.7%) in ωB97M(2) and 0.32 (2.1%) in CCSD(T) (on the 1 that gave a value). No scored case had Rh or Ir.", "enthalpy_at_25_°C_eV": {"CCSD(T)": 1.02, "ωB97M-V": 0.77, "ωB97M(2)": 1.52}}}, "doses": [{"dose": "WBr5", "sum": "WBr5(g) + 5 H* → W(s) + 5 HBr(g)", "steps": [{"step": "WBr5(g) → WBr5*", "rev-vdW-DF2": [-6.15, 0.0, 3.5, 3.5, 3.4], "r²SCAN+rVV10": [-6.75, 0.0, 3.5, 3.5, 3.4], "optB88-vdW": [-5.93, 0.0, 3.5, 3.5, 3.4], "RPBE": [-3.9, 0.0, 3.5, 3.5, 3.4]}, {"step": "WBr5* → WBr2* + 3 Br*, with no saddle by assumption", "note": "Many starts of WBr5* fell apart as they relaxed on the learned potential PET-MAD, so the simulation lets it split and rejoin with no saddle, beside any path that has one. DFT didn't test that.", "reaction_energy_eV": {"rev-vdW-DF2": -2.55, "r²SCAN+rVV10": -2.72, "optB88-vdW": -2.51, "RPBE": -2.64}}, {"step": "WBr2* → WBr* + Br*", "rev-vdW-DF2": [0.02, 0.46, 7.9, 8.7, 9.3], "r²SCAN+rVV10": [-0.11, 0.44, 8.1, 8.9, 9.5], "optB88-vdW": [0.03, 0.49, 7.5, 8.4, 9.1], "RPBE": [-0.17, 0.55, 7.0, 8.0, 8.7], "bonds_at_the_saddle": "W–Br 2.93 Å", "log10_prefactor": 12.8}, {"step": "WBr* → W* + Br*", "rev-vdW-DF2": [-0.19, 0.23, 10.0, 10.4, 10.7], "r²SCAN+rVV10": [-0.2, 0.29, 9.4, 9.9, 10.3], "optB88-vdW": [-0.12, 0.26, 9.7, 10.2, 10.5], "RPBE": [0.14, 0.54, 6.8, 7.7, 8.4], "bonds_at_the_saddle": "W–Br 2.94 Å", "log10_prefactor": 12.5}, {"step": "W* → W(s)", "reaction_energy_eV": {"rev-vdW-DF2": -1.3, "r²SCAN+rVV10": -1.36, "optB88-vdW": -1.22, "RPBE": -1.2}}, {"step": "HBr* → HBr(g)", "times": "5", "rev-vdW-DF2": [0.45, 0.45, 10.1, 10.8, 11.3], "r²SCAN+rVV10": [0.53, 0.53, 9.3, 10.1, 10.7], "optB88-vdW": [0.45, 0.45, 10.0, 10.7, 11.2], "RPBE": [0.0, 0.0, 13.0, 13.1, 13.1], "log10_prefactor": 14.7}, {"step": "Br* + OH* → HBr* + O*", "times": "5", "note": "Its lowest proposed path had no saddle. Any further barrier is the height of a pose on that path over the lowest one.", "rev-vdW-DF2": [1.22, 1.22, 2.2, 4.0, 5.4], "r²SCAN+rVV10": [1.39, 1.39, 0.4, 2.6, 4.1], "optB88-vdW": [1.17, 1.17, 2.6, 4.4, 5.6], "RPBE": [1.05, 1.05, 3.0, 4.7, 5.9], "log10_prefactor": 14.7}, {"step": "H* + O* → OH*", "times": "5", "rev-vdW-DF2": [1.28, 1.82, -5.5, -2.1, 0.2], "r²SCAN+rVV10": [1.41, 1.96, -6.9, -3.3, -0.8], "optB88-vdW": [1.27, 1.85, -5.8, -2.4, 0.0], "RPBE": [1.29, 1.79, -5.1, -1.8, 0.5], "bonds_at_the_saddle": "O–H 1.16 Å", "log10_prefactor": 13.9}]}, {"dose": "NH3", "sum": "5/3 NH3(g) → 5/6 N2(g) + 5 H*", "steps": [{"step": "NH3(g) → NH3*", "times": "5/3", "rev-vdW-DF2": [-1.21, 0.0, 5.3, 5.2, 5.2], "r²SCAN+rVV10": [-1.33, 0.0, 5.3, 5.2, 5.2], "optB88-vdW": [-1.2, 0.0, 5.3, 5.2, 5.2], "RPBE": [-0.76, 0.0, 5.3, 5.2, 5.2]}, {"step": "NH3* + N* → NH2* + NH*", "times": "5/3", "rev-vdW-DF2": [-0.66, 0.54, 7.7, 8.4, 8.9], "r²SCAN+rVV10": [-0.66, 0.58, 7.2, 8.0, 8.6], "optB88-vdW": [-0.64, 0.56, 7.4, 8.2, 8.7], "RPBE": [-0.48, 0.65, 6.5, 7.4, 8.1], "bonds_at_the_saddle": "N–H 1.23 Å, N–H 1.42 Å", "log10_prefactor": 13.1}, {"step": "NH2* → NH* + H*", "times": "5/3", "rev-vdW-DF2": [-0.98, 0.58, 9.0, 9.8, 10.3], "r²SCAN+rVV10": [-1.17, 0.51, 9.7, 10.3, 10.8], "optB88-vdW": [-0.92, 0.66, 8.1, 9.0, 9.7], "RPBE": [-0.89, 0.66, 8.2, 9.1, 9.7], "bonds_at_the_saddle": "N–H 1.23 Å", "log10_prefactor": 14.8}, {"step": "NH* → H* + N*", "times": "10/3", "rev-vdW-DF2": [-0.22, 1.24, 1.7, 3.7, 5.2], "r²SCAN+rVV10": [-0.34, 1.28, 1.3, 3.4, 4.9], "optB88-vdW": [-0.2, 1.29, 1.2, 3.3, 4.8], "RPBE": [-0.24, 1.24, 1.7, 3.7, 5.2], "bonds_at_the_saddle": "N–H 1.36 Å", "log10_prefactor": 14.7}, {"step": "2 N* → N2*", "times": "5/6", "rev-vdW-DF2": [2.17, 2.52, -13.3, -8.6, -5.3], "r²SCAN+rVV10": [2.31, 2.74, -15.6, -10.6, -7.0], "optB88-vdW": [2.24, 2.54, -13.4, -8.8, -5.5], "RPBE": [2.15, 2.49, -12.9, -8.3, -5.1], "bonds_at_the_saddle": "N–N 1.79 Å", "log10_prefactor": 13.5}, {"step": "N2* → N2(g)", "times": "5/6", "rev-vdW-DF2": [1.7, 1.7, -1.6, 1.5, 3.6], "r²SCAN+rVV10": [2.02, 2.02, -5.1, -1.4, 1.2], "optB88-vdW": [1.55, 1.55, 0.0, 2.8, 4.8], "RPBE": [0.9, 0.9, 6.9, 8.5, 9.7], "log10_prefactor": 16.4}]}]}, "competing_reactions": {"fastest_steps_of_each_reactant_and_ligand": {"WBr5*": [{"step": "WBr5* → WBr2* + 3 Br*, with no saddle by assumption", "values": "as above"}, {"step": "WBr5* → WBr4* + Br*", "note": "In DFT further bonds parted beyond its top.", "rev-vdW-DF2": [-1.13, 0.02, 12.1, 12.1, 12.1], "r²SCAN+rVV10": [-1.24, 0.02, 12.1, 12.1, 12.1], "optB88-vdW": [-1.11, 0.03, 12.0, 12.0, 12.1], "RPBE": [-1.01, 0.05, 11.8, 11.9, 12.0], "bonds_at_the_saddle": "W–Br 2.79 Å", "log10_prefactor": 12.3}, {"step": "WBr5* → WBr5(g)", "rev-vdW-DF2": [6.15, 6.15, -46.5, -35.2, -27.4], "r²SCAN+rVV10": [6.75, 6.75, -52.9, -40.5, -31.9], "optB88-vdW": [5.93, 5.93, -44.2, -33.3, -25.8], "RPBE": [3.9, 3.9, -22.5, -15.5, -10.6], "log10_prefactor": 18.8}], "O2*": [{"step": "O2* → 2 O*, with no saddle by assumption", "note": "Many starts of O2* fell apart as they relaxed on the learned potential PET-MAD, so the simulation lets it split and rejoin with no saddle, beside any path that has one. DFT didn't test that.", "reaction_energy_eV": {"rev-vdW-DF2": -6.97, "r²SCAN+rVV10": -7.58, "optB88-vdW": -6.98, "RPBE": -6.43}}, {"step": "O2* → 2 O*", "rev-vdW-DF2": [-6.97, 0.11, 11.4, 11.6, 11.7], "r²SCAN+rVV10": [-7.58, 0.09, 11.6, 11.8, 11.9], "optB88-vdW": [-6.98, 0.1, 11.5, 11.6, 11.8], "RPBE": [-6.43, 0.18, 10.6, 10.9, 11.2], "bonds_at_the_saddle": "O–O 1.30 Å", "log10_prefactor": 12.5}, {"step": "O2* → O2(g)", "rev-vdW-DF2": [1.62, 1.62, -0.9, 2.0, 4.0], "r²SCAN+rVV10": [1.41, 1.41, 1.3, 3.8, 5.5], "optB88-vdW": [1.65, 1.65, -1.2, 1.7, 3.7], "RPBE": [1.17, 1.17, 3.9, 5.9, 7.3], "log10_prefactor": 16.2}], "NH3*": [{"step": "NH3* + N* → NH2* + NH*", "values": "as above"}, {"step": "NH3* → NH2* + H*", "rev-vdW-DF2": [-0.87, 0.86, 4.8, 6.1, 7.0], "r²SCAN+rVV10": [-1.01, 0.85, 4.9, 6.1, 7.0], "optB88-vdW": [-0.84, 0.92, 4.1, 5.5, 6.5], "RPBE": [-0.72, 1.0, 3.3, 4.8, 5.9], "bonds_at_the_saddle": "N–H 1.33 Å", "log10_prefactor": 13.6}, {"step": "NH3* → NH3(g)", "rev-vdW-DF2": [1.21, 1.21, 3.5, 5.5, 6.9], "r²SCAN+rVV10": [1.33, 1.33, 2.2, 4.4, 6.0], "optB88-vdW": [1.2, 1.2, 3.6, 5.6, 7.0], "RPBE": [0.76, 0.76, 8.3, 9.5, 10.3], "log10_prefactor": 16.2}]}, "the_precursor_alone": {"about": "One dose and purge of the precursor on the clean face at 400 °C, in rev-vdW-DF2's simulation.", "gases_given_off_less_taken_up_per_nm2": {"WBr5(g)": -1800, "WBr4(g)": 1800, "Br2(g)": 890, "Br(g)": 0.23}, "left_on_each_nm2": {"Br*": 8.7}, "doubt": "For its gases to leave at 400 °C, the model's crowding has to weaken their binding: WBr4's by at least 3.2 eV, Br2's by at least 3.0 eV and Br's by at least 1.8 eV. On a real face they may stay, or react in another way.", "one_of_its_routes": "WBr5(g) → WBr4(g) + 1/2 Br2(g)", "steps": [{"step": "WBr5(g) → WBr5*", "values": "as above"}, {"step": "WBr5* → WBr4* + Br*", "values": "as above"}, {"step": "WBr4* → WBr4(g)", "rev-vdW-DF2": [5.88, 5.88, -43.3, -32.6, -25.1], "r²SCAN+rVV10": [6.17, 6.17, -46.4, -35.1, -27.2], "optB88-vdW": [5.68, 5.68, -41.2, -30.8, -23.6], "RPBE": [3.65, 3.65, -19.6, -13.0, -8.4], "log10_prefactor": 19.1}, {"step": "2 Br* → Br2(g)", "times": "1/2", "note": "No minimum was found for Br2*, whose pieces stand for it.", "rev-vdW-DF2": [5.32, 5.32, -40.1, -30.3, -23.5], "r²SCAN+rVV10": [5.9, 5.9, -46.3, -35.5, -27.9], "optB88-vdW": [5.25, 5.25, -39.3, -29.7, -23.0], "RPBE": [4.37, 4.37, -29.9, -22.0, -16.4], "log10_prefactor": 16.4}]}, "by_thermodynamics": {"about": "Each reactant's most favourable overall reaction by itself or with the film, whatever its rate, among the calculated solids and this network's gases, by rev-vdW-DF2's free energy at 300 °C.", "WBr5": "none", "O2": {"reaction": "0.7234 W(s) + O2(g) → 0.04255 W17O47(s)", "electronic energy, and free energy at 200, 300 and 400 °C with each gas at 1 bar, in eV": {"rev-vdW-DF2": [-6.19, -5.28, -5.1, -4.92], "r²SCAN+rVV10": [-6.32, -5.42, -5.24, -5.06], "optB88-vdW": [-6.47, -5.56, -5.38, -5.2], "RPBE": [-5.42, -4.51, -4.33, -4.15]}, "agreement": "The functionals agree on the sign at 300 °C, where they differ by up to 1.05 eV, or 21% of its mean size."}, "NH3": {"reaction": "2 W(s) + NH3(g) → W2N(s) + 3/2 H2(g)", "electronic energy, and free energy at 200, 300 and 400 °C with each gas at 1 bar, in eV": {"rev-vdW-DF2": [0.04, -0.4, -0.43, -0.46], "r²SCAN+rVV10": [0.22, -0.22, -0.25, -0.29], "optB88-vdW": [-0.04, -0.48, -0.51, -0.54], "RPBE": [0.71, 0.27, 0.24, 0.21]}, "agreement": "The functionals disagree on the sign at 300 °C, where they differ by up to 0.75 eV, or 210% of its mean size."}}, "decomposition_in_the_gas": {"method": "Single points in Gaussian bases in our DFT code, on PBE0-D3(BJ) structures, for the single steps that a search with the learned potential OrbMol-v2 found likeliest. Saddles have transition-state theory's rates, and bonds that break without one a ceiling, from rejoining at every collision. The rates are for 10 Pa of the vapour in 100 Pa of N2, and are forward ones alone, so less is lost where the products rejoin. Surfaces, chains and routes of several steps aren't counted, and can be far faster. Against 5 measured rates of silanes' and aluminium alkyls' eliminations at high pressure, the rates were off by a mean factor of 18.1 in ωB97M-V, 19.8 in PBE0-D3(BJ) and 86.0 in r²SCAN-D4. As free-energy barriers, in ωB97M-V, 8 differences between them of over 0.2 eV (0.68 on average) were 29% off, and 100% had the right sign. So ωB97M-V missed our pass mark (tenfold, with differences under 50% off and 85% right in sign). No transition metal's rate was checked, nor the slowing at low pressure. These rates aren't in the simulation.", "WBr5": {"fastest_at_400_°C": "WBr5 → WBr4 + Br", "log10 of a ceiling on the calculated channels' forward rate per second at 200, 300 and 400 °C": {"ωB97M-V": [-2.6, 0.2, 1.9], "PBE0-D3(BJ)": [-5.3, -1.8, 0.4], "r²SCAN-D4": [-6.3, -2.6, -0.2], "ωB97M(2)": [-5.9, -2.2, 0.1], "CCSD(T)": [-4.8, -1.4, 0.7]}}, "O2": {"fastest_at_400_°C": "O2 → 2 O", "log10 of a ceiling on the calculated channels' forward rate per second at 200, 300 and 400 °C": {"ωB97M-V": [-48.3, -38.7, -32.0], "PBE0-D3(BJ)": [-49.1, -39.4, -32.5], "r²SCAN-D4": [-51.4, -41.2, -34.1], "ωB97M(2)": [-47.9, -38.4, -31.7], "CCSD(T)": [-45.8, -36.6, -30.2]}}, "NH3": {"fastest_at_400_°C": "NH3 → NH2 + H", "log10 of a ceiling on the calculated channels' forward rate per second at 200, 300 and 400 °C": {"ωB97M-V": [-38.2, -29.6, -23.6], "PBE0-D3(BJ)": [-36.8, -28.6, -22.7], "r²SCAN-D4": [-36.3, -28.1, -22.3], "ωB97M(2)": [-38.4, -29.8, -23.8], "CCSD(T)": [-37.9, -29.4, -23.5]}}}}, "simulated_growth": {"about": "Simulated every 25 °C. Growth is the metal's atoms a nm² in the last cycle, and counts from 0.15. It's unlimited, as in chemical vapour deposition, if it's over 30 or if a dose of the precursor by itself still deposits over a quarter as much after 200 to 1,900 s of it, on the shared steps, which lack any traps or routes that this cycle's add. That deposit may then still be changing, by tenfold or more. What one reactant deposits otherwise is named at about that share, and etching is a net loss of the metal. Such rates assume an endless supply of gas. Self-limited growth needn't be saturated, since the cycle may clear the residues that stop a reactant by itself. A window is where growth is self-limited, the metal's share of the deposit is within 9 at.% of the film's, the precursor doesn't go on depositing with its residues, and no foreign solid is named. One is named only if it's favoured at the end of every dose (in unlimited growth, of the precursor's), among the elements and the incomplete set of compounds, nearly all binary, that were calculated. The face also has to hold over one atom a nm² of each of its foreign elements, even if only in whole ligands, so a solid may be favoured within a window too. Of several, the one that gains most for each of its atoms is named, though another may be more stable. All four functionals put every checked deposition from a halide, a carbonyl or RuO4 too far uphill, by about half of its enthalpy's mean size, so a lack of growth, or etching, may be false even where they agree.", "doubt": "WBr4 (which is assumed to be as volatile as WCl4) leaves as fast as its vapour pressure in the model allows at 150 °C in rev-vdW-DF2; 200 °C in optB88-vdW. That rate is an upper bound, and the pressure can be several powers of ten off, so any etching, onset or end of growth there is unsure. Near or below the simulated amounts of NH*, N* and O*, DFT's layers rebuild the face or react, so their saturation is unsure, and a real face may go on reacting.", "rev-vdW-DF2": {"outcomes": {"50 to 650 °C": "no growth of W, with solid W17O47 favoured"}, "°C": [100, 150, 200, 250, 300, 350, 400], "W in a cycle": [0, 0, 0, 0, 0, 0, 0], "W from the precursor alone": [0, 0, 0, 0, 0, 0, 0], "at_400_°C_where_the_cycles_give_no_growth": {"left_on_each_nm2": {"O*": 19, "N*": 8.2}}}, "r²SCAN+rVV10": {"outcomes": {"50 °C": "no growth of W, with solid W17O47 favoured", "75 °C": "no growth of W, with solid WO3 favoured", "100 °C": "no growth of W, with solid W17O47 favoured", "125 °C": "no growth of W, with solid WO3 favoured", "150 to 650 °C": "no growth of W, with solid W17O47 favoured"}, "°C": [100, 150, 200, 250, 300, 350, 400], "W in a cycle": [0, 0, 0, 0, 0, 0, 0], "W from the precursor alone": [0, 0, 0, 0, 0, 0, 0], "at_400_°C_where_the_cycles_give_no_growth": {"left_on_each_nm2": {"O*": 19, "N*": 9.7}}}, "optB88-vdW": {"outcomes": {"50 to 650 °C": "no growth of W, with solid W17O47 favoured"}, "°C": [100, 150, 200, 250, 300, 350, 400], "W in a cycle": [0, 0, 0, 0, 0, 0, 0], "W from the precursor alone": [0, 0, 0, 0, 0, 0, -0.069], "at_400_°C_where_the_cycles_give_no_growth": {"left_on_each_nm2": {"O*": 19, "N*": 8.2}}}, "RPBE": {"outcomes": {"50 to 125 °C": "no growth of W, with solid WO3 favoured", "150 °C": "no growth of W, with solid W17O47 favoured", "175 to 225 °C": "no growth of W, with solid WO3 favoured", "250 °C": "no growth of W, with solid W17O47 favoured", "275 to 300 °C": "no growth of W, with solid WO3 favoured", "325 to 350 °C": "no growth of W, with solid W17O47 favoured", "375 °C": "no growth of W, with solid WO3 favoured", "400 to 450 °C": "no growth of W, with solid W17O47 favoured", "475 °C": "no growth of W, with solid WO3 favoured", "500 to 650 °C": "no growth of W, with solid W17O47 favoured"}, "°C": [100, 150, 200, 250, 300, 350, 400], "W in a cycle": [0, 0, 0, 0, 0, 0, 0], "W from the precursor alone": [0, 0, 0, 0, -0.015, -0.1, -1.5], "at_400_°C_where_the_cycles_give_no_growth": {"left_on_each_nm2": {"O*": 14, "N*": 7.4}}}, "rev-vdW-DF2, if every adsorbate crowds every other": {"50 to 650 °C": "no growth of W, with solid W17O47 favoured"}, "rev-vdW-DF2, if a metal atom can join or leave the film with one halogen, as at a kink": {"50 to 650 °C": "no growth of W, with solid W17O47 favoured"}}, "one_simulated_cycle": {"about": "Cycle 3 of rev-vdW-DF2's simulation at 400 °C, on each nm². Only the largest amounts are given.", "doses": [{"dose": "WBr5", "gases_given_off_less_taken_up": {"N2(g)": 0.15, "O2(g)": 0.034}, "left_after_its_purge": {"O*": 19, "N*": 7.9}}, {"dose": "O2", "gases_given_off_less_taken_up": {"N2(g)": 0.13, "O2(g)": -0.12}, "left_after_its_purge": {"O*": 19, "N*": 7.7}}, {"dose": "NH3", "gases_given_off_less_taken_up": {"H2(g)": 57, "NH3(g)": -38, "N2(g)": 19, "O2(g)": 0.08}, "left_after_its_purge": {"O*": 19, "N*": 8.2}}]}, "simulated_window_up_to_400_°C": {"rev-vdW-DF2": "none", "r²SCAN+rVV10": "none", "optB88-vdW": "none", "RPBE": "none", "agreement": "No functional has one.", "rev-vdW-DF2, if every adsorbate crowds every other": "none", "rev-vdW-DF2, if a metal atom can join or leave the film with one halogen, as at a kink": "none"}}